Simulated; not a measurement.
{"formula": "Mn6Ge2CN", "space_group": "P-4m2", "property": "magnetic ground state among collinear orders", "method": {"name": "r²SCAN", "program": "dft", "known_error": "On metals of V to Ni other than oxides and halides in our tests, it told rightly whether a magnet has a net moment or is an antiferromagnet in 82 of 96, made strong magnets' net moments 14% too large on average, and gave moments to 13 of 22 that have no magnetic order. Its competing phases and elements may have used any of our builds. Put on one zero, their energies agreed within 0.13 meV per atom in nine of ten, but about one magnetic run in fifty ended in another state."}, "notes": ["The moments are spins alone, and a site's is that within a sphere whose radius is about 0.4 of its atom's shortest bond.", "A label such as Mn3 counts that element's sites, in the structure's order.", "Plain r²SCAN's moments in the antiferromagnetic metals that we tested were about right where the measured ones are large, but 1 to 2 μB too high where those are about 2 μB or less. Plain r²SCAN also gives moments, small or large, to many metals that have no magnetic order.", "r²SCAN's large moments on Mn made several metals' volumes over 5% too large in our tests."], "caution": "Some of these results are doubtful; see the notes after them.", "values": {"magnetic_order": "antiferromagnetic", "kind_of_order_is_decided_in_this_method": true, "net_moment_μB_per_formula_unit": 0.0, "site_moments_μB": {"Mn3": [3.27, -3.27], "Mn2": [3.1, -3.1], "Mn1": [3.07, -3.07]}, "list_of_orders": [{"order": "the ground state's order (spins opposed in all of the Mn3–Mn3 pairs at 2.83 Å, all of the Mn2–Mn2 pairs at 2.83 Å, half of the Mn1–Mn3 pairs at 2.84 Å, none of the bridged Mn3–Mn3 pairs at 4.01 Å, none of the Mn1–Mn1 pairs at 4.01 Å and all at 4.04 Å)", "energy_meV_per_magnetic_atom": -18.1}, {"order": "spins opposed in all of the Mn3–Mn3 pairs at 2.83 Å, all of the Mn2–Mn2 pairs at 2.83 Å, half of the Mn1–Mn3 pairs at 2.84 Å, none of the bridged Mn3–Mn3 pairs at 4.01 Å, none of the Mn1–Mn1 pairs at 4.01 Å and none at 4.04 Å", "energy_meV_per_magnetic_atom": -2.4}, {"order": "spins opposed in none of the Mn3–Mn3 pairs at 2.83 Å, none of the Mn2–Mn2 pairs at 2.83 Å, all of the Mn1–Mn3 pairs at 2.84 Å, none of the bridged Mn3–Mn3 pairs at 4.01 Å, none of the Mn1–Mn1 pairs at 4.01 Å and none at 4.04 Å", "energy_meV_per_magnetic_atom": 0}, {"order": "spins opposed in half of the Mn3–Mn3 pairs at 2.83 Å, half of the Mn2–Mn2 pairs at 2.83 Å, half of the Mn1–Mn3 pairs at 2.84 Å, all of the bridged Mn3–Mn3 pairs at 4.01 Å, all of the Mn1–Mn1 pairs at 4.01 Å and all at 4.04 Å", "energy_meV_per_magnetic_atom": 12.9}]}, "structure": {"cell": {"a": 4.042, "c": 7.865}, "sites": [["Mn", "2e", 0, 0, 0.2497], ["Mn", "2g", 0, 0.5, 0.0179], ["Mn", "2g", 0, 0.5, 0.4826], ["Ge", "2f", 0.5, 0.5, 0.2468], ["C", "1a", 0, 0, 0], ["N", "1d", 0, 0, 0.5]], "relaxed_in": "r²SCAN", "starting_structure": "a calculated one from the Alexandria database"}, "ground_state": {"method": "r²SCAN", "program": "dft", "energy_above_hull_meV_per_atom": 11}, "notes_on_the_results": {"notes": ["By their coarse meshes of k-points, the list's energies can be several meV off.", "The crystal's relaxation began in space group P4/mmm with 10 atoms in the primitive cell, and didn't keep that symmetry.", "Spins are opposed in all of the Mn1–Mn2 pairs at 2.72 Å and in all of the Mn1–Mn3 pairs at 2.73 Å. The pairs that N bridges at over 140° are Mn–N–Mn at 3.94 Å (180°), all opposed; and Mn–N–Mn at 4.04 Å (172°), all parallel.", "This is the lowest state found from 26 collinear starts. The list's distances and energies, per Mn, are from rougher runs with fewer k-points, on the structure relaxed from parallel spins. With the two compared states relaxed and with the full k-points, this state lies 51 meV per Mn below the state that parallel spins led to. Some spins of a parallel start turned over by themselves, so there is no relaxed parallel state to compare with. The list leaves out further states, from +12.1 up.", "By our own fit to the orders' energies, the couplings compete. So a non-collinear order, which this search leaves out, may be lower.", "This order ends lower than in the list, after a relaxation that strains the crystal by up to 2.8% and shifts atoms by up to 0.14 Å."]}}